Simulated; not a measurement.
{"formula": "Mn5Co", "space_group": "P4/mmm", "property": "orbital make-up of the electronic states", "method": {"name": "r²SCAN, with Löwdin's projections of the states", "program": "our DFT code", "known_error": "In our tests on 61 crystals, our DFT code and VASP agreed within 0.05 eV on a centre and 1 point on a share nine times in ten, but another choice of orbitals often changes a share by 10 to 60% of itself, and typically moves a centre by 0.1 eV, or by 0.3 for an early metal's d and 0.7 for a metal's p."}, "notes": ["Our DFT code projects the states on free atoms' orbitals, made orthogonal by Löwdin's method, and our own script averages over energy, so counts and shares are approximate.", "A shell's centre is the mean energy of the middle 80% of its filled states, over all its element's atoms, and its marks are the means around their 10% and 90% points. Its count includes its share of the bonds, so a formally empty shell has one too.", "Energies are from the Fermi level, and states are counted down to −12 eV. A shell may have gaps between its marks, so its centre is a mean and needn't be a level. Weight in a distant band can pull a mark far out, and the centre too.", "Densities of states are of both spins, and are converged to about 5%, except beside narrow peaks and in dips. Those at the Fermi level are averaged over about 0.1 eV, so beside a steep edge they take in its tail.", "The rest of the states lies in shells that aren't named, such as most elements' outer s, or in no orbital, as between the atoms. Most metals' empty p shells aren't projected on, so their neighbours' counts and shares take in part of that weight.", "The remaining notes are on the crystal's structure and ground state.", "r²SCAN puts the magnetic metals Cr, Fe and Co too low in energy beside many of their compounds, so one that has been made can seem unstable, most of all where that element is among its competing phases.", "r²SCAN can give a metal moments that are too large, or that the real one lacks, and can choose the wrong order.", "r²SCAN's large moments on Mn made several metals' volumes over 5% too large in our tests."], "caution": "The crystal's structure or ground state is in some doubt; see the notes after the results.", "structure": {"cell": {"a": 2.948, "c": 9.433}, "sites": [["Mn", "1a", 0, 0, 0], ["Mn", "2g", 0, 0, 0.353], ["Mn", "2h", 0.5, 0.5, 0.1869], ["Co", "1d", 0.5, 0.5, 0.5]], "relaxed_in": "r²SCAN", "starting_structure": "a calculated one from the Alexandria database"}, "values": {"filled_shells": {"Mn 3d": {"electrons_per_atom": 5.6, "centre_eV": -3.13, "lower_mark_eV": -4.5, "upper_mark_eV": -1.1}, "Co 3d": {"electrons_per_atom": 7.9, "centre_eV": -2.04, "lower_mark_eV": -4.1, "upper_mark_eV": -0.9}}, "states_at_the_fermi_level_per_eV_per_atom": 0.53, "mean_states_per_eV_per_atom_in_ranges_from_the_fermi_level": {"−1.5 to 0 eV": 1.01, "−0.3 to 0 eV": 0.64, "0 to 0.3 eV": 0.42, "0 to 1.5 eV": 0.84}, "shares_at_the_fermi_level_percent": {"Mn 3d": 66, "Co 3d": 4, "the rest": 30}, "states_at_the_fermi_level_per_eV_per_atom_of_its_element": {"Mn 3d": 0.42, "Co 3d": 0.12}}, "ground_state": {"method": "r²SCAN", "program": "our DFT code", "energy_above_hull_meV_per_atom": 12, "magnetic_order": "ferrimagnetic"}, "notes_on_the_results": {"notes": ["Within 1.5 eV of the Fermi level the density of states, per eV and atom and averaged over about 0.1 eV, is highest (1.86) at −1.30 eV. Within 1.5 eV of the Fermi level it is lowest (0.38) at +0.25 eV.", "The remaining notes are on the crystal's structure and ground state.", "The crystal's relaxation moved far from the starting structure."]}, "run_times": {"this_property": ["Our DFT code, r²SCAN single point with density of states (6 atoms, 576 k-points, 3,388-point k-mesh for the density of states, spin-polarised): 20 s on 16 vCPUs (AMD EPYC)."]}}